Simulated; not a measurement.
{"material": "amorphous Si₆₇H₂₃N₁₀ at 2.330 g/cm³", "family": "covalent amorphous films", "design": {"base": "Si", "second": "N", "second_percent": 10, "third": "H", "third_percent": 23, "fourth": null, "fourth_percent": 0, "packing": 101}, "nominal_atomic_percent": {"H": 23.0, "N": 10.0, "Si": 67.0}, "method": "One cell of this glass, which learned potentials quenched from the melt and DFT then relaxed. One cell's values scatter about the glass's. Springs hindered gas molecules from forming while it was hot, and where there is Si they also hinder any O from bonding to C or H. The density is an input. So fast a quench leaves far more dangling bonds than a real film has, and the composition may really crystallise or unmix. VASP then calculated the cells in r²SCAN+rVV10 at one k-point, without spin. A learned potential proposes how the ions follow a strain or a field, and directions in which it slides are pinned. That can leave one cell's modulus a fifth too high. The moduli are Voigt's averages, an upper bound. Neighbours are counted within 0.4 Å of the sum of their covalent radii but not across four-membered rings, and their means are over the atoms other than hydrogen. The mean bond length averages each kind of bond's median, and leaves out bonds to hydrogen. The formation energy is from the elements' crystals and molecules, with no correction. The electrons' responses are plain r²SCAN's. The spectrum is of independent electrons on a finer mesh, with the empty bands raised by HSE06's shift. The index is at 633 nm, from ε∞ in a finite field, with that spectrum's dispersion.", "check_against_measurements": {"summary": "Against measurements on deposited films, at their measured densities, this method's mean error, and its root-mean-square error in a change, were: Young's modulus 15% high and 31% (9 cases, and 4 with no value); index 31% high and 76% (10 cases, and 7 with no value); dielectric constant κ 4% low and 23% (13 cases, and 1 with no value). Over amorphous materials of all sorts, they were 1% high and 2% for 50 bond lengths, and 1% high and 13% for 53 coordination numbers. The index did no better than predicting no change. No formation energy or thermal conductivity was compared.", "properties": {"Young's modulus": {"bar": "missed, with an error in a change of 31%, against a bar of 22% and 143% for predicting no change", "least_change_taken_as_resolved": "37%"}, "dielectric constant κ": {"bar": "missed, with an error in a change of 23%, against a bar of 15% and 40% for predicting no change", "least_change_taken_as_resolved": "27%"}, "mean bond length": {"bar": "missed, with an error in a change of 2.7% among films, against a bar of 2% and 22% for predicting no change", "least_change_taken_as_resolved": "4%"}, "mean coordination number": {"bar": "missed, with an error in a change of 13% (15% among films), against a bar of 10% and 69% for predicting no change", "least_change_taken_as_resolved": "17%"}}, "failed": {"refractive index": "an error in a change of 76%, against a bar of 3.5% and 18% for predicting no change"}}, "atoms_in_the_cell": {"H": 28, "N": 12, "Si": 81}, "density_g_per_cm3": 2.33, "youngs_modulus_gpa": 102.514, "mean_coordination": 3.903, "mean_bond_length_angstrom": 2.203, "formation_energy_ev_per_atom": 0.035, "pressure_gpa": 5.109, "bulk_modulus_gpa": 79.936, "shear_modulus_gpa": 39.85, "failures": [], "structure_from_the_learned_potential": {"cubic_cell_side_angstrom": 12.076, "positions_angstrom": {"H": [[9.315, 10.56, 6.028], [7.488, 9.88, 7.822], [5.84, 6.05, 11.676], [6.234, 9.371, 6.88], [1.008, 10.178, 5.188], [10.345, 9.94, 0.96], [7.329, 11.514, 8.986], [9.46, 9.599, 8.186], [2.93, 5.981, 4.272], [9.177, 7.543, 8.164], [3.682, 9.678, 10.043], [6.691, 6.919, 9.585], [10.324, 0.14, 6.376], [3.818, 2.578, 0.299], [6.424, 7.269, 4.059], [8.034, 10.404, 1.523], [10.389, 11.675, 4.918], [7.761, 10.991, 11.57], [5.993, 10.537, 0.144], [6.537, 9.0, 10.785], [5.717, 10.436, 9.043], [4.797, 8.851, 7.766], [6.27, 4.871, 1.727], [10.454, 5.667, 7.63], [11.656, 8.799, 5.718], [1.745, 1.613, 8.008], [9.626, 8.471, 0.129], [9.085, 1.4, 5.172]], "N": [[6.159, 8.783, 2.031], [11.615, 11.074, 2.875], [4.266, 8.225, 11.989], [7.144, 11.745, 5.004], [5.383, 9.73, 4.549], [8.019, 9.252, 4.195], [4.583, 6.572, 2.41], [6.421, 6.726, 0.135], [4.329, 0.35, 4.633], [9.035, 0.309, 2.878], [5.862, 11.557, 2.504], [7.231, 9.523, 6.912]], "Si": [[4.13, 5.085, 10.361], [0.326, 2.531, 0.201], [1.459, 7.612, 10.309], [5.239, 7.635, 1.195], [8.892, 1.175, 1.372], [8.82, 6.231, 2.777], [5.646, 11.407, 4.213], [2.211, 9.624, 5.861], [8.067, 0.902, 4.22], [3.774, 7.384, 10.452], [1.397, 4.588, 0.465], [8.519, 4.558, 4.445], [11.738, 2.907, 6.81], [9.545, 3.816, 10.156], [2.742, 4.015, 8.825], [1.055, 11.148, 8.857], [9.604, 6.73, 7.007], [6.5, 8.687, 3.725], [5.553, 1.944, 9.531], [2.522, 9.604, 2.551], [3.289, 9.634, 0.361], [3.613, 11.97, 0.155], [7.552, 0.784, 9.592], [5.021, 3.52, 3.983], [3.627, 4.058, 0.297], [10.924, 9.598, 2.281], [0.49, 8.862, 8.639], [1.784, 2.05, 6.004], [7.163, 2.895, 3.47], [9.435, 7.761, 10.92], [0.458, 5.584, 10.575], [7.991, 1.997, 7.688], [10.479, 5.26, 1.467], [10.344, 5.691, 11.251], [0.695, 8.202, 2.07], [3.88, 1.595, 3.444], [7.965, 4.208, 8.357], [5.639, 2.03, 7.191], [11.511, 2.339, 3.449], [3.772, 0.691, 10.127], [7.528, 5.556, 1.0], [10.514, 2.89, 1.453], [7.708, 5.587, 6.412], [3.845, 0.802, 6.27], [10.172, 1.292, 7.267], [0.509, 5.886, 2.255], [1.939, 1.979, 9.479], [2.776, 4.078, 6.517], [12.059, 5.822, 4.572], [10.8, 7.674, 5.27], [7.676, 3.728, 11.663], [1.115, 9.009, 12.036], [11.266, 0.482, 9.079], [1.233, 5.763, 6.506], [8.725, 0.021, 11.44], [4.994, 4.051, 6.199], [4.218, 7.51, 8.038], [1.986, 7.797, 7.187], [1.439, 0.53, 0.662], [6.901, 2.268, 1.219], [9.404, 8.405, 3.593], [1.586, 1.558, 3.746], [10.327, 9.155, 9.294], [5.435, 6.288, 6.307], [10.607, 0.186, 3.599], [4.167, 6.802, 4.164], [7.953, 10.304, 5.581], [0.612, 11.085, 11.234], [6.573, 10.368, 1.481], [2.915, 11.115, 7.427], [10.52, 11.045, 10.583], [7.157, 7.663, 10.779], [11.708, 2.531, 10.078], [4.727, 4.874, 2.146], [3.79, 9.06, 4.369], [6.199, 4.123, 9.916], [5.106, 0.8, 1.633], [4.279, 10.731, 9.173], [0.467, 4.488, 8.464], [10.775, 3.936, 4.95], [1.198, 11.547, 2.723]]}}, "structure_relaxed_by_dft": {"cubic_cell_side_angstrom": 12.076, "positions_angstrom": {"H": [[9.311, 10.513, 6.086], [7.453, 9.809, 7.846], [5.888, 6.097, 11.666], [6.165, 9.368, 6.893], [1.026, 10.246, 5.21], [10.32, 9.948, 0.93], [7.268, 11.542, 8.98], [9.369, 9.467, 8.179], [2.916, 6.039, 4.246], [9.486, 7.297, 8.27], [3.547, 9.653, 10.04], [6.601, 7.193, 9.656], [10.234, 0.078, 6.392], [3.862, 2.586, 0.25], [6.341, 7.283, 4.086], [8.053, 10.401, 1.544], [10.335, 11.635, 4.925], [7.762, 11.012, 11.605], [5.989, 10.612, 0.171], [6.704, 9.142, 11.069], [5.721, 10.22, 9.227], [4.681, 8.859, 7.668], [6.301, 4.876, 1.771], [10.422, 5.403, 7.304], [11.68, 8.79, 5.702], [1.841, 1.568, 8.061], [9.764, 8.37, 0.148], [9.076, 1.447, 5.155]], "N": [[6.142, 8.815, 2.04], [11.6, 11.071, 2.854], [4.282, 8.247, 11.965], [7.171, 11.75, 5.01], [5.376, 9.759, 4.559], [8.006, 9.25, 4.207], [4.59, 6.585, 2.392], [6.453, 6.757, 0.165], [4.35, 0.387, 4.656], [9.032, 0.333, 2.866], [5.881, 11.592, 2.526], [7.161, 9.536, 6.917]], "Si": [[4.137, 5.128, 10.324], [0.364, 2.512, 0.197], [1.411, 7.617, 10.326], [5.236, 7.665, 1.191], [8.917, 1.188, 1.342], [8.847, 6.238, 2.816], [5.655, 11.435, 4.236], [2.203, 9.63, 5.888], [8.058, 0.919, 4.211], [3.736, 7.407, 10.435], [1.427, 4.572, 0.421], [8.51, 4.56, 4.477], [11.692, 2.871, 6.778], [9.512, 3.73, 10.066], [2.687, 4.072, 8.828], [1.065, 11.144, 8.84], [9.652, 6.639, 6.949], [6.476, 8.702, 3.736], [5.582, 1.964, 9.568], [2.525, 9.588, 2.558], [3.323, 9.669, 0.383], [3.651, 11.997, 0.165], [7.573, 0.806, 9.575], [5.013, 3.543, 3.985], [3.664, 4.066, 0.257], [10.91, 9.597, 2.246], [0.461, 8.864, 8.633], [1.79, 2.065, 6.066], [7.149, 2.917, 3.446], [9.5, 7.705, 10.917], [0.44, 5.551, 10.531], [7.994, 2.02, 7.664], [10.458, 5.238, 1.439], [10.307, 5.591, 11.21], [0.686, 8.202, 2.055], [3.88, 1.624, 3.455], [7.916, 4.247, 8.327], [5.628, 2.047, 7.219], [11.515, 2.321, 3.479], [3.842, 0.659, 10.127], [7.54, 5.574, 1.039], [10.555, 2.872, 1.46], [7.648, 5.644, 6.419], [3.839, 0.809, 6.302], [10.14, 1.267, 7.246], [0.51, 5.88, 2.169], [2.049, 1.982, 9.52], [2.772, 4.115, 6.512], [0.007, 5.822, 4.491], [10.826, 7.669, 5.235], [7.684, 3.789, 11.635], [1.161, 9.035, 12.045], [11.288, 0.507, 9.043], [1.164, 5.725, 6.468], [8.736, 0.027, 11.421], [4.983, 4.054, 6.202], [4.114, 7.518, 7.99], [1.886, 7.768, 7.142], [1.454, 0.507, 0.647], [6.931, 2.296, 1.193], [9.406, 8.431, 3.591], [1.589, 1.529, 3.785], [10.304, 9.137, 9.276], [5.371, 6.301, 6.29], [10.595, 0.158, 3.614], [4.174, 6.829, 4.151], [7.944, 10.297, 5.611], [0.606, 11.069, 11.21], [6.588, 10.4, 1.501], [2.97, 11.098, 7.459], [10.516, 11.065, 10.53], [7.214, 7.775, 10.876], [11.822, 2.521, 10.078], [4.724, 4.887, 2.13], [3.78, 9.088, 4.387], [6.187, 4.164, 9.905], [5.128, 0.843, 1.656], [4.306, 10.653, 9.221], [0.343, 4.401, 8.487], [10.78, 3.958, 4.945], [1.197, 11.539, 2.698]]}}, "run_times": ["melt and quenches on learned NEPs in LAMMPS, and an anneal on PET-MAD-S 1.6, 6 runs (116 to 121 atoms): 4,303 to 4,637 s each on 4 vCPUs (AMD EPYC).", "r²SCAN+rVV10 relaxation in VASP, 6 runs (116 to 121 atoms): 503 to 1,344 s each on 16 vCPUs (AMD EPYC).", "r²SCAN response to a field in VASP, with no result, 2 runs: 96 to 103 s each on 16 vCPUs (AMD EPYC, Intel Xeon).", "r²SCAN+rVV10 elastic constants in VASP, 6 runs (116 to 121 atoms): 843 to 1,782 s each on 16 vCPUs (AMD EPYC, Intel Xeon).", "HSE06 levels in VASP, 4 runs (116 to 121 atoms): 89 to 127 s each on 16 vCPUs (AMD EPYC).", "r²SCAN optical spectrum in VASP, 4 runs (116 to 121 atoms): 539 to 863 s each on 16 vCPUs (AMD EPYC).", "r²SCAN response to a field in VASP, 2 runs (121 atoms): 820 to 2,437 s each on 16 vCPUs (Intel Xeon).", "r²SCAN+rVV10 force constants in VASP, 2 runs (121 atoms): 542 to 817 s each on 16 vCPUs (AMD EPYC, Intel Xeon)."]}